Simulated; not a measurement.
{"material": "amorphous SiO₂/largely crystalline HfO₂ with an oxide layer of 75% Te and 25% La", "family": "dipole layers between amorphous silica and largely crystalline hafnia", "design": {"dopant": "Te", "codopant": "La", "share": 25}, "added_cations_1e14_per_cm2": {"La": 1.81, "Te": 5.44}, "method": "Learned potentials made this structure. NEP89 quenched the two films, and PET-MAD relaxed them, and then, with every mass set to 25 u, melted the middle of the stack at 5000 K, held it at 3200 K for 4.5 ps, cooled it to 1400 K in 9 ps and then to 100 K, and relaxed it. r²SCAN at 500 eV (PAW, Γ point, dipole correction) then relaxed it for up to 12 steps, towards 0.12 eV/Å. Atoms tagged 0 stayed where the potentials put them, and those tagged 2 moved as one body. The undoped stacks' and crystalline oxides' values were calculated beforehand in the DFT code, with the same PAW files. A threshold shift is the vacuum step of a blank, which is the same stack with a layer of HfO₂, less this stack's.", "check_against_measurements": "This method missed its check: for six elements, differences between mean shifts were 0.32 V off, where 0.25 was allowed and predicting no change gives 0.44. That supports a large change's direction, and not its size. The other quantities are unchecked. No measured shift was compared for Te.", "limits": "There is no silicon channel, gate metal or fixed charge, and the layer was put at the interface by hand. The potentials have no explicit long-range electrostatics. PET-MAD's energies favour large dipoles more than r²SCAN's do, so it probably exaggerates differences between layers. The slab's free faces can set its gap. The melt's height is fixed by an assumed volume for each oxide, which the added thickness mostly repeats.", "note": "This is one small glass. Its step scatters from glass to glass by 0.6 to 1.2 V, depending on the layer, so only the mean of many is a prediction. A state's shares are as the DFT code divides it among the atoms, and another division would give other shares.", "zero_of_the_shifts": "The blank only adds HfO₂ to HfO₂, which should shift nothing, yet its vacuum step lies 0.26 ± 0.05 V from that of the stack with no layer, for an unknown cause. So the zero of these shifts is unsure by about that much, and those from the blank were mostly more negative than the measured ones.", "threshold_shift_of_all_cells_V": {"mean": -0.716, "standard_error": 0.081, "cells": 128, "mean_from_the_stack_with_no_layer": -0.451}, "r2SCAN": {"vacuum_step_hafnia_less_silica_eV": -1.357, "slab_gap_eV": 3.234, "highest_filled_state_shares": {"O": 0.95, "Si": 0.0, "Hf": 0.04, "La": 0.0, "Te": 0.01}, "lowest_empty_state_shares": {"O": 0.46, "Si": 0.0, "Hf": 0.08, "La": 0.0, "Te": 0.46}, "threshold_shift_V": -0.265, "largest_force_left_eV_per_angstrom": 1.521, "dopants": {"La": {"effective_coordination_number": 4.68, "oxygen_bond_angstrom": 2.431, "share_of_its_oxygens_on_Si": 0.44, "share_of_its_oxygens_on_Hf": 0.67}, "Te": {"effective_coordination_number": 3.08, "oxygen_bond_angstrom": 1.912, "share_of_its_oxygens_on_Si": 0.21, "share_of_its_oxygens_on_Hf": 0.74}}, "Si_O_Si_bridges": 40, "oxygens_on_one_Si": 16, "O_O_bonds": 0}, "structure_from_the_learned_potentials": {"cell_angstrom": [10.5, 10.5, 30.0], "elements": "O Si O Si O O O Si Si Si Si O O O O O O O Si O O O O O O O O Si Si O O O Si Si Si Si O O O O O Si O Si Si O O Si O O O Si Si Si O O Si O O O O O O O O O O Si Si O O Si O O O O Hf O Hf O Hf O O O O O O O Hf O O O O Hf O Hf Hf Hf Hf Hf O O O O O O O O Hf Hf O O O O O O O O Hf Hf O O Hf O Hf O O Hf O Hf O Hf O O Hf O Hf O Hf Hf O Hf O O O O La Te O Te O Te O O Te Te O O O O O O La Te O O O", "tags": "11100011011101111000110011011101001011001111000111100000000100000100000112211211111112122112122122112222121111211122211212222222211211212212112211111111111111111111111", "positions_angstrom": [[7.54, 8.528, 15.895], [4.282, 6.165, 20.003], [5.693, 0.373, 14.654], [8.991, 2.382, 6.423], [5.299, 9.043, 7.322], [9.316, 6.219, 5.337], [5.806, 1.553, 12.264], [9.426, 1.924, 11.148], [4.609, 7.704, 7.905], [0.296, 4.492, 10.31], [6.661, 2.709, 11.544], [1.913, 10.019, 10.082], [9.418, 9.768, 7.685], [4.719, 2.454, 17.155], [7.029, 5.505, 9.842], [8.689, 0.939, 10.048], [4.049, 5.368, 9.725], [3.86, 3.095, 8.21], [1.38, 1.75, 6.782], [6.755, 5.609, 5.33], [2.456, 7.381, 10.767], [4.641, 7.872, 9.489], [10.026, 8.776, 5.336], [5.055, 3.831, 6.071], [6.602, 2.522, 9.935], [0.029, 1.33, 12.107], [8.08, 2.36, 7.777], [3.96, 6.808, 10.477], [7.349, 3.977, 17.153], [7.088, 2.771, 16.139], [10.437, 7.407, 7.535], [10.066, 3.067, 10.178], [5.292, 5.45, 6.003], [2.692, 6.386, 6.354], [2.636, 0.865, 9.509], [8.342, 5.941, 8.963], [5.079, 6.574, 11.638], [9.761, 5.575, 9.674], [0.071, 2.704, 6.696], [8.96, 0.892, 5.719], [1.762, 4.32, 9.636], [4.862, 1.094, 13.475], [0.518, 4.81, 11.899], [1.385, 8.677, 10.72], [9.948, 10.167, 6.186], [8.339, 5.241, 7.522], [8.464, 3.611, 5.504], [7.536, 1.519, 9.05], [8.204, 2.61, 12.014], [1.578, 7.181, 14.803], [6.049, 4.17, 11.935], [4.161, 2.634, 6.688], [5.199, 0.071, 7.837], [8.218, 5.172, 5.903], [0.951, 0.298, 6.184], [2.693, 2.35, 6.017], [10.4, 7.28, 5.904], [2.547, 5.174, 7.447], [3.906, 0.121, 8.816], [10.47, 8.41, 9.945], [8.208, 7.57, 8.804], [5.4, 6.366, 7.37], [3.919, 6.022, 5.32], [6.625, 0.3, 8.545], [1.715, 1.569, 8.346], [2.876, 1.884, 10.711], [4.995, 1.237, 6.711], [9.597, 8.398, 8.534], [3.162, 4.442, 8.775], [3.12, 7.67, 7.248], [1.366, 6.71, 5.502], [6.418, 5.64, 11.346], [9.444, 6.608, 14.107], [1.748, 9.669, 24.676], [1.748, 6.171, 24.68], [6.484, 6.679, 14.586], [1.481, 4.351, 20.667], [1.746, 2.669, 24.676], [4.596, 9.485, 19.282], [0.452, 6.227, 21.016], [2.305, 1.015, 20.734], [1.584, 0.261, 14.513], [2.936, 3.018, 20.355], [4.896, 10.052, 17.365], [2.969, 9.612, 20.614], [4.153, 4.422, 22.667], [5.629, 6.355, 20.892], [9.402, 4.427, 22.665], [2.898, 7.92, 24.252], [6.716, 3.474, 18.651], [5.78, 9.405, 20.854], [9.406, 7.919, 22.667], [4.034, 2.339, 14.086], [2.895, 0.92, 24.249], [6.673, 0.922, 22.863], [0.76, 5.514, 13.766], [0.312, 9.669, 23.147], [5.563, 6.171, 23.151], [10.015, 6.462, 19.018], [7.263, 8.03, 20.206], [9.399, 0.926, 22.664], [1.428, 4.422, 22.862], [9.439, 9.673, 24.615], [9.437, 2.674, 24.616], [3.681, 7.587, 19.365], [9.44, 6.171, 24.622], [2.058, 2.804, 17.355], [8.689, 8.04, 18.305], [5.968, 1.003, 16.506], [1.953, 7.87, 20.68], [6.677, 4.422, 22.861], [7.643, 0.236, 17.53], [0.882, 0.884, 19.154], [8.397, 2.255, 20.321], [4.149, 0.921, 22.666], [7.0, 6.171, 24.679], [4.19, 9.672, 24.624], [0.58, 2.504, 21.11], [4.565, 2.949, 19.083], [8.144, 0.922, 24.248], [0.572, 9.873, 21.132], [4.19, 6.169, 24.62], [8.149, 7.92, 24.25], [1.432, 7.92, 22.86], [2.895, 4.419, 24.25], [6.996, 2.673, 24.677], [6.68, 7.92, 22.862], [5.559, 2.672, 23.15], [6.998, 9.67, 24.677], [9.58, 0.661, 20.554], [2.304, 5.1, 16.602], [5.56, 9.67, 23.151], [8.332, 6.35, 20.086], [0.882, 7.908, 19.076], [0.31, 2.672, 23.147], [0.519, 4.611, 18.983], [8.147, 4.422, 24.25], [1.424, 0.92, 22.86], [0.323, 4.085, 16.888], [0.312, 6.172, 23.151], [3.97, 0.995, 19.465], [6.011, 7.194, 16.608], [4.154, 7.927, 22.669], [4.186, 2.671, 24.619], [6.098, 7.968, 18.546], [0.188, 4.08, 14.921], [1.944, 2.388, 12.682], [2.5, 9.367, 13.745], [8.401, 9.694, 20.309], [2.061, 6.979, 16.637], [5.765, 2.907, 20.878], [8.81, 9.383, 16.995], [4.156, 6.913, 16.115], [6.392, 5.269, 16.827], [7.887, 7.484, 13.622], [1.302, 1.1, 17.256], [2.889, 5.929, 20.867], [8.856, 4.444, 17.448], [1.204, 8.923, 12.357], [10.187, 1.942, 16.875], [7.663, 6.322, 12.123], [0.172, 6.3, 17.008], [4.201, 4.341, 15.312], [7.416, 3.827, 20.476], [4.356, 4.966, 18.938], [2.589, 4.671, 13.732], [3.72, 0.083, 12.786]]}, "structure_after_r2SCAN": {"cell_angstrom": [10.5, 10.5, 30.0], "elements": "O Si O Si O O O Si Si Si Si O O O O O O O Si O O O O O O O O Si Si O O O Si Si Si Si O O O O O Si O Si Si O O Si O O O Si Si Si O O Si O O O O O O O O O O Si Si O O Si O O O O Hf O Hf O Hf O O O O O O O Hf O O O O Hf O Hf Hf Hf Hf Hf O O O O O O O O Hf Hf O O O O O O O O Hf Hf O O Hf O Hf O O Hf O Hf O Hf O O Hf O Hf O Hf Hf O Hf O O O O La Te O Te O Te O O Te Te O O O O O O La Te O O O", "tags": "11100011011101111000110011011101001011001111000111100000000100000100000112211211111112122112122122112222121111211122211212222222211211212212112211111111111111111111111", "positions_angstrom": [[7.63, 8.588, 15.696], [3.906, 5.104, 19.736], [5.631, 0.014, 14.576], [8.991, 2.382, 6.423], [5.299, 9.043, 7.322], [9.316, 6.219, 5.337], [5.909, 1.438, 12.32], [9.441, 1.905, 11.12], [4.609, 7.704, 7.905], [0.29, 4.487, 10.265], [6.691, 2.622, 11.571], [1.918, 10.012, 10.079], [9.418, 9.768, 7.685], [4.96, 1.126, 17.256], [7.035, 5.455, 9.832], [8.682, 0.931, 10.034], [4.076, 5.329, 9.736], [3.86, 3.095, 8.21], [1.38, 1.75, 6.782], [6.755, 5.609, 5.33], [2.512, 7.373, 10.725], [4.706, 7.829, 9.495], [10.026, 8.776, 5.336], [5.055, 3.831, 6.071], [6.598, 2.493, 9.96], [0.042, 1.23, 12.021], [8.08, 2.36, 7.777], [4.006, 6.77, 10.476], [7.372, 3.42, 16.986], [7.314, 2.023, 16.144], [10.437, 7.407, 7.535], [10.085, 3.051, 10.157], [5.292, 5.45, 6.003], [2.692, 6.386, 6.354], [2.634, 0.862, 9.51], [8.342, 5.941, 8.963], [5.125, 6.5, 11.652], [9.766, 5.57, 9.628], [0.071, 2.704, 6.696], [8.96, 0.892, 5.719], [1.765, 4.328, 9.63], [4.883, 0.933, 13.473], [0.442, 4.874, 11.826], [1.405, 8.651, 10.692], [9.948, 10.167, 6.186], [8.339, 5.241, 7.522], [8.464, 3.611, 5.504], [7.533, 1.517, 9.044], [8.244, 2.607, 12.011], [1.727, 6.908, 14.814], [6.037, 4.086, 11.981], [4.161, 2.634, 6.688], [5.199, 0.071, 7.837], [8.218, 5.172, 5.903], [0.951, 0.298, 6.184], [2.693, 2.35, 6.017], [10.4, 7.28, 5.904], [2.547, 5.174, 7.447], [3.906, 0.121, 8.816], [10.486, 8.393, 9.927], [8.208, 7.57, 8.804], [5.4, 6.366, 7.37], [3.919, 6.022, 5.32], [6.625, 0.3, 8.545], [1.715, 1.569, 8.346], [2.911, 1.898, 10.691], [4.995, 1.237, 6.711], [9.597, 8.398, 8.534], [3.162, 4.442, 8.775], [3.12, 7.67, 7.248], [1.366, 6.71, 5.502], [6.455, 5.544, 11.343], [9.515, 6.671, 14.114], [1.189, 8.616, 24.403], [1.19, 5.118, 24.408], [6.596, 6.551, 14.527], [1.111, 3.254, 20.408], [1.187, 1.616, 24.404], [4.336, 8.454, 19.097], [0.022, 5.141, 20.747], [1.777, -0.11, 20.436], [1.743, -0.107, 14.552], [2.569, 1.866, 20.268], [5.512, 8.94, 17.316], [2.548, 8.539, 20.388], [3.594, 3.369, 22.394], [5.185, 5.257, 20.735], [8.844, 3.374, 22.393], [2.34, 6.867, 23.979], [6.64, 2.988, 18.435], [5.308, 8.45, 20.732], [8.847, 6.866, 22.394], [4.103, 2.244, 14.023], [2.336, -0.133, 23.976], [6.115, -0.131, 22.59], [0.754, 5.38, 13.684], [-0.246, 8.616, 22.874], [5.005, 5.118, 22.878], [9.652, 5.436, 18.648], [6.845, 6.878, 20.416], [8.84, -0.127, 22.391], [0.869, 3.369, 22.589], [8.88, 8.62, 24.342], [8.878, 1.621, 24.344], [3.357, 6.562, 19.138], [8.882, 5.118, 24.35], [2.253, 2.042, 17.593], [8.411, 6.962, 17.499], [6.401, 0.187, 16.427], [1.566, 6.798, 20.447], [6.119, 3.37, 22.588], [8.314, -0.507, 17.836], [0.49, -0.086, 18.702], [7.856, 1.147, 20.013], [3.59, -0.132, 22.394], [6.441, 5.118, 24.407], [3.631, 8.619, 24.352], [0.062, 1.498, 20.797], [4.143, 1.893, 18.824], [7.586, -0.131, 23.976], [0.08, 8.957, 20.817], [3.631, 5.116, 24.347], [7.59, 6.867, 23.978], [0.874, 6.868, 22.588], [2.336, 3.366, 23.978], [6.438, 1.62, 24.405], [6.121, 6.867, 22.59], [5.001, 1.619, 22.878], [6.44, 8.617, 24.404], [9.025, -0.446, 20.063], [2.452, 4.43, 16.192], [5.002, 8.617, 22.879], [7.996, 5.424, 19.721], [0.454, 6.959, 18.875], [-0.249, 1.619, 22.875], [0.476, 3.767, 18.624], [7.588, 3.369, 23.977], [0.865, -0.132, 22.587], [0.492, 3.412, 16.529], [-0.247, 5.119, 22.878], [3.409, -0.15, 19.014], [6.154, 6.892, 16.65], [3.596, 6.874, 22.397], [3.628, 1.618, 24.346], [5.862, 6.868, 18.672], [0.279, 3.704, 14.542], [1.936, 2.267, 12.706], [2.651, 9.128, 13.614], [7.98, 8.442, 20.206], [2.155, 6.29, 16.568], [5.41, 1.892, 20.553], [9.118, 8.589, 16.833], [4.326, 6.402, 16.045], [6.474, 4.688, 16.449], [7.913, 7.416, 13.514], [1.484, 0.35, 17.046], [2.494, 4.88, 20.575], [8.925, 3.887, 17.271], [1.225, 8.833, 12.322], [10.602, 1.372, 16.23], [7.739, 6.118, 12.142], [0.288, 5.58, 16.67], [4.586, 4.552, 14.562], [7.069, 2.82, 20.292], [4.05, 3.9, 18.702], [2.632, 4.685, 13.41], [3.726, -0.006, 12.704]]}, "run_times": ["melt and quench of 2 cells with the learned potential PET-MAD, 64 runs (167 atoms): 2,096 to 5,328 s each on 4 vCPUs (AMD EPYC, Intel Xeon).", "r²SCAN relaxation, 128 runs (167 atoms): 142 to 1,165 s each on 16 vCPUs (AMD EPYC, Intel Xeon).", "HSE06 single point, 4 runs (167 atoms): 651 to 1,505 s each on 16 vCPUs (AMD EPYC, Intel Xeon)."]}